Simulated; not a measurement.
{"formula": "Sc5Rh4Ag", "space_group": "P4/mmm", "property": "Bader charges", "method": {"name": "r²SCAN, with Bader's analysis of the density", "program": "our DFT code", "known_error": "In our tests on over 100 crystals, our DFT code's and VASP's mean charges of an element differed by 0.01 e in the median, and by about 0.3 e at most, in perchlorates, where our DFT code's match a calculation with all the electrons."}, "notes": ["Sites are numbered by element in the order of the structure's list, and are given only where an element's atoms differ by 0.05 e or more.", "A Bader charge is not an oxidation state: in a salt it's usually smaller, and in an alloy it also counts how the atoms share the space.", "Our own script averages the atoms' charges, and gives any maximum of the density on a bond between two like atoms of a non-metal or metalloid to those atoms.", "Electrons between the atoms, as in an electride, count as an atom's unless the density has a maximum there."], "values": {"mean_charges_e": {"Sc": 1.57, "Rh": -1.66, "Ag": -1.2}, "charges_of_unlike_sites_e": {"Rh1": -1.6, "Rh2": -1.71}, "mean_basin_volumes_Å3": {"Sc": 10.5, "Rh": 23.6, "Ag": 25.4}}, "structure": {"cell": {"a": 3.198, "c": 16.856}, "sites": [["Sc", "1a", 0, 0, 0], ["Sc", "2g", 0, 0, 0.1922], ["Sc", "2g", 0, 0, 0.385], ["Rh", "2h", 0.5, 0.5, 0.0963], ["Rh", "2h", 0.5, 0.5, 0.2904], ["Ag", "1d", 0.5, 0.5, 0.5]], "relaxed_in": "r²SCAN", "starting_structure": "a calculated one from the Open Quantum Materials Database"}, "ground_state": {"method": "r²SCAN", "program": "our DFT code", "energy_above_hull_meV_per_atom": 0, "magnetic_order": "none"}, "run_times": {"this_property": ["Our DFT code, r²SCAN single point with Bader charges (10 atoms, 484 k-points): 12 s on 4 vCPUs (AMD EPYC)."]}}